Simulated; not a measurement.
{"title": "Cl(g) + H* → HCl(g), at a surface Si atom on H-covered 4H-SiC(0001)", "sort": "abstraction by a radical", "process": "epitaxy on 4H-SiC from the vapour, or its doping, pretreatment or contamination", "equation": "Cl(g) + H* → HCl(g)", "surface": "H-covered 4H-SiC(0001): the face that ends in Si. Each dangling bond bears H. The site is a surface Si atom. In the equation, * marks a group on the surface.", "molecules": ["atomic chlorine"], "series": [{"series": "abstraction by a radical, as the reaction changes (crystal: 4H-SiC; face: (0001); cover of the other sites: H; at a surface Si atom)", "what_changes": "the reaction", "here": "Cl(g) + H* → HCl(g)"}, {"series": "abstraction by a radical, as the face changes (reaction: Cl(g) + H* → HCl(g); crystal: 4H-SiC; cover of the other sites: H)", "what_changes": "the face", "here": "(0001), at a surface Si atom"}], "method": {"slab": "The slab has 8 atomic layers, and was built at the bulk's r²SCAN+rVV10 lattice constants. Its lowest two layers are held, as is the underside's ending of H. The top's reconstruction and cover were chosen, and weren't tested against others. For this record DFT relaxed all but the 36 held atoms of the slab's 120 (Si₄₈C₄₈H₂₄), in a periodic cell of 10.65 by 10.65 Å at 120° (0.98 nm²) that is 27.5 Å high. Any DFT that went into making the slab beforehand, as for its lattice constants, was done in our DFT code, another plane-wave PAW code.", "dft": "Plane-wave PAW DFT in VASP 6.6.1, with a cutoff of 500 eV, a 2×2 mesh of k-points shifted from Γ by 0.5 and 0.5 of a step, Gaussian smearing of 0.02 eV and a dipole correction. Each gas is one molecule in a box, at the same cutoff. The PAW datasets are VASP's C_GW_new, Cl_h, H_GW and Si, whose projectors are applied in real space on slabs. Structures were converged on r²SCAN+rVV10's own forces, to 0.03 eV/Å unless a doubt says otherwise, by our optimiser, in which a learned potential only chooses the next point. Each energy is then a single point from a fresh start, with its total moment held at a whole number. Where a closed shell on a slab had orbitals that polarise easily, or a narrow gap, a start with opposed moments was tried too, and a triplet if that won, if the gap was narrow or, in r²SCAN+rVV10, if one atom had filled and empty levels close together. A molecule with a small gap was tried at other total moments. Other methods began from r²SCAN+rVV10's moments, and on a slab kept an open shell's total. The lowest state is given, and that search can miss a lower one. The values in HSE06-D3(BJ), rev-vdW-DF2 and RPBE are such single points on r²SCAN+rVV10's structures, and not those methods' own minima or saddles. RPBE has no dispersion term, so can put a state that dispersion binds, as it does a large adsorbed molecule, far too high. Short launches in RPBE start each run, seed its spins, and print the charges of r²SCAN+rVV10's orbitals, which they then hold still. Their energies and forces, of which VASP can warn, aren't used.", "search": "Paths were searched with the potential PET-MAD (PET-MAD-S 1.6, learned from r²SCAN without spin), with D3(BJ) added. From 1 choice of reacting atoms it relaxed 80 poses with the bonds half made, tried to climb from 1 of them to saddles, and drove the bonds from 10 other starts, and found 8 paths, repeats included. One of the lowest paths was then tried in DFT. A lower path, or another reaction altogether, may exist. Any barrier between the gas and the path's start wasn't searched for in DFT.", "clusters": "A value “on a cluster” is the slab's in HSE06-D3(BJ), plus the named method's less HSE06-D3(BJ)'s on C3H10ClSi, which is cut from each structure around the reacting atoms, with H on its 9 cut bonds. A gas is its own cluster. Those runs are PySCF's, all-electron and scalar-relativistic (X2C), with density fitting and no counterpoise correction. The functionals are in x2c-TZVPPall with added diffuse functions, and the VV10 and rVV10 terms are evaluated on densities that were converged without them. CCSD(T) is on restricted Hartree–Fock orbitals in x2c-TZVPPall, with a frozen core, and without the empty natural orbitals that MP2 and HSE06 hardly fill. MP2 adds those orbitals and the step to x2c-QZVPPall with diffuse functions, without extrapolating. Whatever the cluster leaves out, such as most of a molecule's binding by dispersion, stays the hybrid's. As a test of the cut, the change from r²SCAN+rVV10 to HSE06-D3(BJ) in the reaction energy differs by 0.02 eV between cluster and slab, or 3% of that value. In six other cases, ωB97M-V's values on a cluster lay a mean 0.07 eV (6%) from its values on the whole slab in our DFT code, mostly binding more, and 0.19 eV (25%) for one adsorption.", "zero_point_terms": "They are harmonic, from the vibrations of 6 atoms at and around the reacting bonds, with all the others held. Each is for r²SCAN+rVV10's own states, and needn't suit a method whose value is between others. DFT's are from central differences of 0.03 Å, which soften the turning of an X–H, so that a free H₂'s or HF's reads up to about 200i cm⁻¹. "}, "known_errors": ["This sort of step missed our check against measurements. Against 3 measured activation energies for an H atom to take hydrogen from silicon or diamond, with zero-point terms added and the lowest of our mechanisms for each, r²SCAN+rVV10 was off by 0.15 eV on average (131% of their mean size), and too low in each. Most of that error is diamond's, as silicon has almost no barrier. These checks, and any counts of repeated searches, are from calculations in our DFT code, another code. On our DFT code's structures for 81 cases, VASP's barriers and energies differed from that code's by a mean 0.016 eV in r²SCAN+rVV10 (1.4% of their mean size), by 0.009 eV or less in HSE06-D3(BJ) and RPBE (under 1%), and by 0.031 eV in rev-vdW-DF2 (3%). In the 38 quickest of 64 cases that were repeated whole, r²SCAN+rVV10's values differed by a median 0.013 eV (1%). But three of those searches ended with another path or site, and had values up to fourfold, or 1.5 eV, apart.", "In 94 random steps of this kind, a second search with two to four times the tries found a path more than 0.1 eV lower, or one with no barrier, in 6, where barriers averaged 1.0 eV. Six slower ones hadn't ended, and neither search can find a mechanism that wasn't among its routes.", "In our DFT code, a finer k-mesh moved barriers and reaction energies by under 0.01 eV on average (under 1%), and by 0.17 eV at most.", "Energies are electronic ones, extrapolated to no smearing, with no zero-point, thermal or entropy terms and no spin–orbit coupling. They hold for this slab and coverage, and the slab's size wasn't varied for this case."], "reacting_bonds": {"site_and_mechanism": "the radical bonds to the H atom", "bonds_to_form": ["Cl121–H119"], "bonds_to_break": ["Si5–H119"]}, "outcome": "No barrier was found along this path. DFT followed it downhill to the reacted state. It starts 0.18 eV below the reactants apart, with the gas's nearest atom 3.0 Å from one of the surface's. The path's largest rise is from the path's end to the products apart.", "values": [{"quantity": "barrier from the path's start to its end", "definition": "No saddle was found, in r²SCAN+rVV10. The other methods didn't test that.", "eV": {"r²SCAN+rVV10": 0.0}}, {"quantity": "largest rise", "definition": "Each method's own largest rise from one state to a later one, between the reactants and the products, among the states that it calculated. In r²SCAN+rVV10 it's from the path's end to the products apart.", "eV": {"r²SCAN+rVV10": 0.27, "CCSD(T) on a cluster": 0.15, "HSE06-D3(BJ)": 0.31, "rev-vdW-DF2": 0.28, "RPBE": 0.01, "ωB97M-V on a cluster": 0.18}, "agreement": "The slab's 3 methods with dispersion span 0.04 eV, or 15% of r²SCAN+rVV10's value.", "zero_point_term_to_add_eV": {"r²SCAN+rVV10": -0.01}}, {"quantity": "reaction energy", "definition": "The energy of the products apart less that of the reactants apart. It's negative where the step releases energy. The surface after was relaxed from this path's end, and may not be in its lowest form.", "eV": {"r²SCAN+rVV10": -0.66, "CCSD(T) on a cluster": -0.42, "HSE06-D3(BJ)": -0.62, "rev-vdW-DF2": -0.71, "RPBE": -0.79, "ωB97M-V on a cluster": -0.44}, "agreement": "The slab's 3 methods with dispersion agree on the sign, and span 0.09 eV, or 14% of r²SCAN+rVV10's value. RPBE, without dispersion, has the same sign as r²SCAN+rVV10.", "zero_point_term_to_add_eV": {"r²SCAN+rVV10": -0.05}}, {"quantity": "reaction energy before anything leaves", "definition": "The energy of the path's end less that of the reactants apart.", "eV": {"r²SCAN+rVV10": -0.93, "CCSD(T) on a cluster": -0.57, "HSE06-D3(BJ)": -0.92, "rev-vdW-DF2": -0.99, "RPBE": -0.79, "ωB97M-V on a cluster": -0.63}, "agreement": "The slab's 3 methods with dispersion agree on the sign, and span 0.07 eV, or 8% of r²SCAN+rVV10's value. RPBE, without dispersion, has the same sign as r²SCAN+rVV10.", "zero_point_term_to_add_eV": {"r²SCAN+rVV10": -0.04}}, {"quantity": "desorption energy of what leaves", "definition": "The energy of the products apart less that of the path's end. It includes the surface's relaxation afterwards, and no barrier to it was searched for.", "eV": {"r²SCAN+rVV10": 0.27, "CCSD(T) on a cluster": 0.15, "HSE06-D3(BJ)": 0.31, "rev-vdW-DF2": 0.28, "RPBE": 0.01, "ωB97M-V on a cluster": 0.18}, "agreement": "The slab's 3 methods with dispersion agree on the sign, and span 0.04 eV, or 15% of r²SCAN+rVV10's value.", "zero_point_term_to_add_eV": {"r²SCAN+rVV10": -0.01}}], "notes": ["HSE06-D3(BJ)'s exact exchange is on VASP's coarser grid (PRECFOCK = Fast). "], "states": {"about": "All of these are r²SCAN+rVV10's, unless a key names another method. An atom's number is its place in the cell, and a bonded neighbour is any atom within about 1.3 times the sum of the covalent radii, which at a saddle can be a mere contact. Energies count from the surface before the step, with any arriving gas far away. Stiff vibrations are the harmonic ones above 1300 cm⁻¹, of the atoms around the reacting bonds alone. An atom's moment is that within its Voronoi cell. A slab's gap and edges are those of the whole thin slab at its k-points, surface states and underside included, so they aren't the material's own. Those points omit Γ, so they can overstate even the slab's gap, and serve only to compare states. Where a molecule has no bound empty level, its LUMO is a state of its box. The dipole is the whole cell's, and is positive where its positive end is on top. Bader's charges are from VASP's smooth valence density, in basins that critic2 found, and in tests lay up to 0.23 e from those of our DFT code (about 6% of Si's, and 10% of H's). ", "in_order": [{"state": "the surface before the step", "is": "a minimum", "lengths_Å": {"Si5–H119": 1.49}, "stiff_vibrations_per_cm": [2172], "bonded_neighbours_Å": {"Si5": "H119 1.49, C18 1.88, C19 1.88, C15 1.88", "H119": "Si5 1.49"}, "bader_charges_e": {"Si5": 2.72, "H119": -0.65}, "gap_eV": {"r²SCAN+rVV10": 3.15, "HSE06-D3(BJ)": 3.75}, "band_edges_from_the_vacuum_eV": {"r²SCAN+rVV10": {"highest_filled": -6.17, "lowest_empty": -3.02}, "HSE06-D3(BJ)": {"highest_filled": -6.55, "lowest_empty": -2.79}}, "dipole_e_Å": -0.98}, {"state": "the arriving gas", "is": "an atom of Cl", "bonded_neighbours_Å": {"Cl121": "none"}, "bader_charges_e": {"Cl121": 0.0}, "moments_muB": {"molecule": 1.0, "Cl121": 1.0}}, {"state": "the path's start", "is": "no minimum, but the point from which DFT's free relaxation began, as the potential's search placed it", "energy_eV": -0.18, "lengths_Å": {"Cl121–H119": 2.98, "Si5–H119": 1.49}}, {"state": "the path's end", "is": "a minimum", "energy_eV": -0.93, "lengths_Å": {"Cl121–H119": 1.34, "Si5–H119": 2.2}, "stiff_vibrations_per_cm": [2113], "bonded_neighbours_Å": {"Si5": "C18 1.87, C15 1.87, C19 1.87", "H119": "Cl121 1.34", "Cl121": "H119 1.34"}, "bader_charges_e": {"Si5": 2.13, "H119": 0.23, "Cl121": -0.37}, "moments_muB": {"cell": 1.0, "Si5": 0.4, "H119": 0.2, "Cl121": 0.13}, "gap_eV": {"r²SCAN+rVV10": 1.6, "HSE06-D3(BJ)": 2.06}, "dipole_e_Å": -1.29}, {"state": "the surface after the step", "is": "a minimum", "bonded_neighbours_Å": {"Si5": "C15 1.88, C19 1.88, C18 1.88"}, "bader_charges_e": {"Si5": 2.05}, "moments_muB": {"cell": 1.0, "Si5": 0.64}, "gap_eV": {"r²SCAN+rVV10": 1.74, "HSE06-D3(BJ)": 2.21}, "band_edges_from_the_vacuum_eV": {"r²SCAN+rVV10": {"highest_filled": -5.33, "lowest_empty": -3.58}, "HSE06-D3(BJ)": {"highest_filled": -5.59, "lowest_empty": -3.38}}, "dipole_e_Å": -1.0}, {"state": "the leaving gas", "is": "a molecule of HCl", "lengths_Å": {"Cl121–H119": 1.28}, "stiff_vibrations_per_cm": [2976], "bonded_neighbours_Å": {"H119": "Cl121 1.28", "Cl121": "H119 1.28"}, "bader_charges_e": {"H119": 0.3, "Cl121": -0.3}, "homo_lumo_gap_eV": {"r²SCAN+rVV10": 7.8, "HSE06-D3(BJ)": 8.31}}]}, "structures": {"about": "Positions in Å of the reacting groups and the atoms that hold them, with the vacuum along +z. The slab is periodic in its plane, so two bonded atoms may be printed a cell apart. The minima and saddles are r²SCAN+rVV10's.", "the path's start": "Si5 1.78 3.08 15.23; C15 0.89 1.54 14.61; C18 3.55 3.08 14.61; C19 0.89 4.62 14.61; H119 1.78 3.08 16.72; Cl121 1.41 3.01 19.67", "the path's end": "Si5 1.78 3.08 15.18; C15 0.88 1.53 14.62; C18 3.56 3.08 14.62; C19 0.88 4.62 14.62; H119 1.80 3.07 17.38; Cl121 1.84 3.06 18.72"}, "run_times": ["relaxations with the learned potential PET-MAD and D3(BJ) (120 atoms): 29 s on 8 vCPUs (AMD EPYC).", "search for the step's paths with the learned potential PET-MAD and D3(BJ) (121 atoms): 990 s on 16 vCPUs (AMD EPYC).", "single points of a molecule or a capped cluster in HSE06-D3(BJ), ωB97M-V, r²SCAN+rVV10, in a triple-zeta basis, in PySCF, 5 runs (1 to 15 atoms): 10 to 192 s each on 8 vCPUs (AMD EPYC, Intel Xeon).", "CCSD(T) of a molecule or a capped cluster in a triple-zeta basis, with MP2 in a quadruple-zeta one, in PySCF, 3 runs (1 to 14 atoms): 8 to 46 s each on 8 vCPUs (AMD EPYC, Intel Xeon).", "CCSD(T) of a molecule or a capped cluster in a triple-zeta basis, with MP2 in a quadruple-zeta one, in PySCF, 2 runs (13 to 15 atoms): 130 to 335 s each on 16 vCPUs (AMD EPYC)."]}